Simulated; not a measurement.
{"material": "amorphous Zr₀.₈Mg₀.₂O₁.₈ on monolayer MoS₂", "family": "amorphous insulators on monolayer channels", "design": {"channel": "MoS2", "host": "Zr", "guest": "Mg", "share": 0.2, "nitrogen": 0}, "what": "one periodic stack of amorphous Zr₀.₈Mg₀.₂O₁.₈ and monolayer MoS₂, with two interfaces", "formula": "Mg8Mo12Zr32H8O76S24", "method": "A stack is periodic, with one perfect trigonal prismatic sheet of 12 formula units between the two faces of a film of the insulator. The film was melted and quenched alone by the learned potential PET-MAD, with every mass set to 25 u, and four hydrogens on each face, which extra anions balance (two H₂O in an oxide). Restraints kept it within 21 Å, the anions apart, and each hydrogen on an anion near its face. That potential, with D3's dispersion, laid the sheet on the film and set the stack's height. Then r²SCAN+rVV10 relaxed its atoms for up to about eight steps at Γ, and r²SCAN at one other k-point lined up the sheet and the film's middle by the potentials at their atoms. The insulator's edges are medians over 6 cells of the glass alone, which PET-MAD quenched and r²SCAN relaxed. They are from PBE0 with 1/ε∞ of exact exchange, in one snapshot of PET-MAD's zero-point and 300 K vibrations. The sheet is cut from the 2H crystal, as r²SCAN+rVV10 relaxes that. Its edges are the free sheet's in HSE06, each moved as spin–orbit coupling moves r²SCAN's. The code is our DFT code, but for the crystal, the spin–orbit shifts and the glass's ε∞, which are VASP's.", "check_against_measurements": {"summary": "This method failed its check, against 20 barriers for holes by photoemission on MoS₂ and WS₂ of one or more layers. A change of insulator was 1.31 eV off (root mean square), where 0.5 was allowed and predicting no change gives 1.28. The values were 1.0 eV off, and the worst, one each of TiO₂ and ZnO, 2.5 eV. Three changes of channel on silica were 0.95 eV off, against 0.57. Six conduction edges by internal photoemission were from 0.4 eV too low to 1.4 eV too high. These figures are from before hydrogen was tethered to the anions in the melt. The channel's gap, which the barrier for electrons subtracts, is unchecked, as are the density, the permittivity and the bonds.", "properties": {}}, "caveats": ["The barriers rest on the dipoles of the film's faces, which the potential and the assumed amount of hydrogen set, and the standard errors leave that out. The potential feels no long-range field, and nothing keeps a film unpolarised. So a stack's barriers are for the film's middle, between faces whose own can differ by 2 eV. An insulator that is grown on a sheet may meet it quite differently, and its screening of the sheet's gap isn't included.", "A stack has a gap if r²SCAN gives it over 0.3 eV at its one k-point. The others are averaged in, and the mean is unsound if they are the majority.", "By our own rule, a cell is partly crystallised if its cations' strongest Bragg peak is over half a perfect crystal's. Glassy ones have 0.15 to 0.4 of it, and some lie between.", "The hybrid's gaps of these glasses can miss those of real films by about 2 eV either way. Silica's is 9.9 eV against a measured 8.9 (Afanas'ev and Stesmans, 2000).", "The quick quench leaves defects in some films, such as molecules of water, or silicon with under four anions."], "against_photoemission": "This very pair wasn't compared. In the check's ZrO₂ on monolayer MoS₂, the barrier for holes is 1.51 eV below one group's measured value. In the check's ZrO₂ on multilayer MoS₂, the barrier for holes is 0.23 eV above one group's measured value. Those two groups' measurements conflict by about 1.7 eV, once the calculated change with thickness is allowed for. This design may miss by another amount.", "this_stack": {"electron_barrier_ev": 2.112, "hole_barrier_ev": 1.676, "r2scan_gap_at_one_k_point_ev": 2.098}, "mean_of_all_stacks": {"electron_barrier_ev": 2.257, "hole_barrier_ev": 1.531, "percent_with_a_gap": 100.0}, "partly_crystallised": false, "strongest_bragg_peak_of_the_cations": 0.291, "closest_pair_across_without_hydrogen": {"atoms": "S–Zr", "angstrom": 2.87}, "hydrogens_on_no_anion": 0, "oxygens_with_two_or_more_hydrogens": 0, "quench_ps": 14.7, "structure_from_learned_potential": {"lattice_angstrom": [[11.0, 0.0, 0.0], [-5.5, 9.526, 0.0], [0.0, 0.0, 24.061]], "sites_fractional": [["Mo", 0.1389, 0.6415, 0.0616], ["S", 0.8047, 0.3077, 0.9977], ["S", 0.8036, 0.3077, 0.1265], ["Mo", 0.3054, 0.975, 0.0611], ["S", 0.973, 0.6416, 0.9969], ["S", 0.9728, 0.6426, 0.1261], ["Mo", 0.139, 0.1405, 0.0615], ["S", 0.808, 0.8086, 0.9963], ["S", 0.8058, 0.8076, 0.1255], ["Mo", 0.3032, 0.4718, 0.0618], ["S", 0.972, 0.1419, 0.9971], ["S", 0.9712, 0.1395, 0.1263], ["Mo", 0.4718, 0.8091, 0.0606], ["S", 0.1354, 0.4715, 0.9984], ["S", 0.1384, 0.4747, 0.1267], ["Mo", 0.4734, 0.3085, 0.061], ["S", 0.1394, 0.9751, 0.9966], ["S", 0.1393, 0.9747, 0.1258], ["Mo", 0.6413, 0.641, 0.0603], ["S", 0.305, 0.3075, 0.9967], ["S", 0.306, 0.3077, 0.1262], ["Mo", 0.8049, 0.9736, 0.061], ["S", 0.4699, 0.6384, 0.9974], ["S", 0.4731, 0.6417, 0.1247], ["Mo", 0.6383, 0.1408, 0.0613], ["S", 0.3048, 0.8084, 0.9965], ["S", 0.3065, 0.8091, 0.1257], ["Mo", 0.8059, 0.4749, 0.0617], ["S", 0.4725, 0.1413, 0.9964], ["S", 0.472, 0.1411, 0.1254], ["Mo", 0.9734, 0.8088, 0.0612], ["S", 0.6415, 0.4745, 0.9964], ["S", 0.6401, 0.4768, 0.1255], ["Mo", 0.9701, 0.3067, 0.0625], ["S", 0.6387, 0.9749, 0.9963], ["S", 0.6382, 0.9739, 0.1255], ["O", 0.121, 0.1261, 0.4042], ["Mg", 0.6872, 0.6842, 0.6832], ["O", 0.5606, 0.9746, 0.4468], ["O", 0.7507, 0.8218, 0.6169], ["O", 0.5304, 0.5845, 0.4196], ["Zr", 0.71, 0.8058, 0.8146], ["O", 0.192, 0.5589, 0.7558], ["Zr", 0.4439, 0.6032, 0.8791], ["O", 0.4619, 0.1266, 0.6683], ["O", 0.1107, 0.2365, 0.5681], ["Zr", 0.6335, 0.8196, 0.4196], ["O", 0.0453, 0.8992, 0.5872], ["O", 0.9229, 0.9267, 0.8093], ["Zr", 0.2812, 0.6599, 0.5454], ["Zr", 0.7165, 0.5604, 0.4138], ["Mg", 0.0387, 0.5602, 0.4628], ["O", 0.1878, 0.6185, 0.4017], ["Mg", 0.2081, 0.7457, 0.7479], ["O", 0.8301, 0.1727, 0.7177], ["Zr", 0.4735, 0.5189, 0.5029], ["Zr", 0.3833, 0.9028, 0.6428], ["O", 0.3591, 0.9316, 0.7803], ["Zr", 0.4367, 0.3251, 0.3096], ["Zr", 0.7836, 0.0066, 0.6612], ["O", 0.4773, 0.7499, 0.8064], ["Mg", 0.9571, 0.9341, 0.4069], ["O", 0.781, 0.7629, 0.402], ["O", 0.8843, 0.5858, 0.4472], ["O", 0.0542, 0.6432, 0.8128], ["O", 0.4482, 0.2268, 0.3773], ["O", 0.3326, 0.0059, 0.4457], ["Zr", 0.3959, 0.5899, 0.7433], ["O", 0.1473, 0.4445, 0.6288], ["O", 0.6875, 0.4399, 0.7288], ["O", 0.6945, 0.6251, 0.51], ["O", 0.1212, 0.4867, 0.5172], ["O", 0.3207, 0.9874, 0.5779], ["O", 0.234, 0.3714, 0.7138], ["O", 0.1987, 0.7612, 0.4917], ["Zr", 0.8369, 0.8093, 0.5467], ["O", 0.262, 0.6021, 0.8951], ["Zr", 0.1348, 0.1999, 0.4829], ["O", 0.9466, 0.207, 0.4826], ["O", 0.2489, 0.1601, 0.3009], ["O", 0.3882, 0.7674, 0.7046], ["O", 0.5781, 0.5984, 0.781], ["Zr", 0.588, 0.4225, 0.8209], ["O", 0.0314, 0.2973, 0.7919], ["O", 0.6403, 0.7615, 0.8896], ["O", 0.4569, 0.7528, 0.3702], ["O", 0.502, 0.4575, 0.8864], ["O", 0.2978, 0.2171, 0.6393], ["O", 0.691, 0.8527, 0.7264], ["O", 0.8044, 0.0005, 0.3864], ["Mg", 0.1488, 0.2421, 0.3377], ["Zr", 0.122, 0.5056, 0.8369], ["Zr", 0.4387, 0.2013, 0.5881], ["O", 0.9795, 0.0556, 0.6745], ["O", 0.7062, 0.0118, 0.8179], ["Zr", 0.7004, 0.2711, 0.6881], ["O", 0.892, 0.741, 0.7059], ["O", 0.3303, 0.4297, 0.3297], ["O", 0.6493, 0.334, 0.6129], ["O", 0.2778, 0.1538, 0.5195], ["O", 0.4776, 0.3989, 0.5664], ["Zr", 0.5467, 0.9378, 0.7587], ["O", 0.5341, 0.3334, 0.2395], ["Zr", 0.7313, 0.4539, 0.5424], ["Zr", 0.9764, 0.3234, 0.5679], ["O", 0.208, 0.8909, 0.6895], ["Zr", 0.1977, 0.2542, 0.7926], ["O", 0.1293, 0.1558, 0.8653], ["Zr", 0.7971, 0.2268, 0.809], ["Zr", 0.034, 0.7372, 0.6395], ["O", 0.3063, 0.4631, 0.8188], ["O", 0.8887, 0.3479, 0.6415], ["Zr", 0.3573, 0.0919, 0.7428], ["Zr", 0.543, 0.184, 0.4402], ["O", 0.4087, 0.6914, 0.4736], ["Zr", 0.3408, 0.8255, 0.4195], ["O", 0.7978, 0.1031, 0.5831], ["Zr", 0.3195, 0.5413, 0.3936], ["O", 0.9379, 0.3488, 0.8773], ["O", 0.0847, 0.8666, 0.3856], ["O", 0.0431, 0.3246, 0.3657], ["O", 0.727, 0.2549, 0.4036], ["O", 0.3518, 0.9316, 0.3465], ["Zr", 0.0395, 0.3901, 0.7057], ["Mg", 0.2552, 0.045, 0.3663], ["O", 0.0289, 0.6021, 0.6975], ["O", 0.8646, 0.6368, 0.5852], ["Mg", 0.9881, 0.9384, 0.7325], ["O", 0.5715, 0.1588, 0.5256], ["Zr", 0.8731, 0.2002, 0.4057], ["Zr", 0.6303, 0.0025, 0.5306], ["O", 0.8777, 0.3925, 0.7534], ["O", 0.6632, 0.4891, 0.3325], ["O", 0.4059, 0.2726, 0.7862], ["O", 0.5994, 0.1535, 0.7614], ["O", 0.5933, 0.3856, 0.4695], ["O", 0.7052, 0.3384, 0.8421], ["O", 0.8626, 0.3936, 0.5238], ["Zr", 0.1875, 0.9406, 0.5115], ["Zr", 0.3173, 0.4088, 0.6294], ["O", 0.1716, 0.0769, 0.7552], ["Zr", 0.8853, 0.582, 0.7586], ["O", 0.288, 0.3952, 0.4587], ["O", 0.7929, 0.6395, 0.8276], ["O", 0.4717, 0.8595, 0.5734], ["O", 0.3897, 0.5658, 0.5683], ["O", 0.7095, 0.8761, 0.5015], ["O", 0.1978, 0.724, 0.6071], ["O", 0.0038, 0.9516, 0.4908], ["O", 0.4823, 0.5589, 0.6732], ["Mg", 0.1085, 0.0895, 0.6155], ["O", 0.5928, 0.0054, 0.6722], ["H", 0.7191, 0.4901, 0.3016], ["H", 0.0525, 0.7747, 0.3709], ["H", 0.3855, 0.9094, 0.3136], ["H", 0.5007, 0.2717, 0.2079], ["H", 0.887, 0.3734, 0.9035], ["H", 0.8559, 0.6605, 0.8586], ["H", 0.1015, 0.1698, 0.9015], ["H", 0.9903, 0.9961, 0.8356]]}, "structure_after_r2scan": {"lattice_angstrom": [[11.0, 0.0, 0.0], [-5.5, 9.526, 0.0], [0.0, 0.0, 24.061]], "sites_fractional": [["Mo", 0.1284, 0.6139, 0.0613], ["S", 0.7937, 0.2794, 0.9972], ["S", 0.7936, 0.2805, 0.1268], ["Mo", 0.2943, 0.9475, 0.0616], ["S", 0.9619, 0.6136, 0.996], ["S", 0.9617, 0.6143, 0.1261], ["Mo", 0.128, 0.1138, 0.0614], ["S", 0.7968, 0.7814, 0.9956], ["S", 0.7942, 0.7799, 0.1255], ["Mo", 0.293, 0.4458, 0.0612], ["S", 0.9612, 0.1145, 0.9964], ["S", 0.9603, 0.1121, 0.1263], ["Mo", 0.4608, 0.7817, 0.0606], ["S", 0.125, 0.4446, 0.9972], ["S", 0.1279, 0.4471, 0.1266], ["Mo", 0.4621, 0.2818, 0.061], ["S", 0.1284, 0.9477, 0.9962], ["S", 0.1274, 0.9471, 0.1263], ["Mo", 0.6293, 0.6141, 0.0599], ["S", 0.2943, 0.28, 0.9962], ["S", 0.2949, 0.2807, 0.1262], ["Mo", 0.7939, 0.9465, 0.0607], ["S", 0.4594, 0.6126, 0.9965], ["S", 0.4619, 0.6142, 0.125], ["Mo", 0.6274, 0.1135, 0.0617], ["S", 0.2935, 0.7819, 0.9963], ["S", 0.2951, 0.7808, 0.1262], ["Mo", 0.7948, 0.4473, 0.0614], ["S", 0.4613, 0.114, 0.9964], ["S", 0.4611, 0.1148, 0.1263], ["Mo", 0.9617, 0.7808, 0.0611], ["S", 0.6297, 0.4467, 0.9957], ["S", 0.6291, 0.4498, 0.1253], ["Mo", 0.9603, 0.2797, 0.0621], ["S", 0.6278, 0.9486, 0.9959], ["S", 0.6275, 0.9462, 0.1259], ["O", 0.1338, 0.129, 0.405], ["Mg", 0.6923, 0.6827, 0.6838], ["O", 0.5714, 0.9796, 0.4468], ["O", 0.7574, 0.8263, 0.6174], ["O", 0.5383, 0.5887, 0.4231], ["Zr", 0.707, 0.827, 0.8178], ["O", 0.1882, 0.5693, 0.7575], ["Zr", 0.444, 0.6039, 0.8774], ["O", 0.4836, 0.1357, 0.6612], ["O", 0.1224, 0.2422, 0.5701], ["Zr", 0.6451, 0.8261, 0.4199], ["O", 0.0492, 0.9132, 0.5885], ["O", 0.9207, 0.947, 0.818], ["Zr", 0.275, 0.6594, 0.5472], ["Zr", 0.7168, 0.5613, 0.4176], ["Mg", 0.0521, 0.5764, 0.4565], ["O", 0.1984, 0.6277, 0.3985], ["Mg", 0.2079, 0.7609, 0.749], ["O", 0.8352, 0.1938, 0.7098], ["Zr", 0.4763, 0.5343, 0.5078], ["Zr", 0.3908, 0.9094, 0.6412], ["O", 0.3569, 0.9593, 0.7755], ["Zr", 0.4472, 0.3279, 0.3107], ["Zr", 0.7849, 0.0106, 0.6632], ["O", 0.4733, 0.7684, 0.8065], ["Mg", 0.9676, 0.9358, 0.4058], ["O", 0.7902, 0.7637, 0.405], ["O", 0.8794, 0.5796, 0.4586], ["O", 0.0527, 0.6519, 0.8149], ["O", 0.457, 0.2336, 0.3793], ["O", 0.3375, 0.0072, 0.4447], ["Zr", 0.3905, 0.6024, 0.7445], ["O", 0.1492, 0.4542, 0.6256], ["O", 0.6904, 0.4734, 0.7239], ["O", 0.6927, 0.6253, 0.5151], ["O", 0.1131, 0.4918, 0.5153], ["O", 0.3194, 0.9935, 0.5795], ["O", 0.2262, 0.3805, 0.7128], ["O", 0.2041, 0.766, 0.4903], ["Zr", 0.8439, 0.8153, 0.5471], ["O", 0.2621, 0.6022, 0.897], ["Zr", 0.1462, 0.2047, 0.4833], ["O", 0.9528, 0.1987, 0.4843], ["O", 0.2603, 0.1661, 0.3011], ["O", 0.3793, 0.774, 0.7071], ["O", 0.5591, 0.6086, 0.7917], ["Zr", 0.582, 0.434, 0.8169], ["O", 0.0224, 0.3069, 0.7898], ["O", 0.6321, 0.7706, 0.8927], ["O", 0.4683, 0.7565, 0.3717], ["O", 0.4969, 0.455, 0.8858], ["O", 0.3067, 0.217, 0.6486], ["O", 0.7226, 0.8575, 0.7295], ["O", 0.8155, 0.0044, 0.3864], ["Mg", 0.1585, 0.2463, 0.3394], ["Zr", 0.121, 0.5128, 0.8383], ["Zr", 0.444, 0.21, 0.5843], ["O", 0.9819, 0.0682, 0.6776], ["O", 0.7032, 0.0281, 0.8151], ["Zr", 0.7068, 0.2994, 0.6836], ["O", 0.9061, 0.756, 0.7063], ["O", 0.3414, 0.4335, 0.3323], ["O", 0.6498, 0.3593, 0.6081], ["O", 0.2881, 0.1567, 0.5162], ["O", 0.442, 0.3916, 0.5677], ["Zr", 0.5328, 0.9524, 0.7608], ["O", 0.5491, 0.3222, 0.2433], ["Zr", 0.7598, 0.4674, 0.5382], ["Zr", 0.9786, 0.3224, 0.5667], ["O", 0.2174, 0.9101, 0.6853], ["Zr", 0.1889, 0.2612, 0.7892], ["O", 0.1345, 0.1788, 0.8655], ["Zr", 0.7978, 0.2434, 0.8039], ["Zr", 0.0423, 0.7542, 0.6405], ["O", 0.2957, 0.4678, 0.8181], ["O", 0.8917, 0.3729, 0.636], ["Zr", 0.3489, 0.1134, 0.73], ["Zr", 0.5486, 0.1868, 0.4421], ["O", 0.4082, 0.6901, 0.475], ["Zr", 0.3516, 0.8311, 0.4194], ["O", 0.8008, 0.107, 0.5858], ["Zr", 0.3275, 0.5451, 0.3952], ["O", 0.9295, 0.3606, 0.8759], ["O", 0.0887, 0.868, 0.3768], ["O", 0.0531, 0.3281, 0.3704], ["O", 0.7323, 0.2561, 0.4046], ["O", 0.3657, 0.9389, 0.3463], ["Zr", 0.0394, 0.4087, 0.7024], ["Mg", 0.2648, 0.0493, 0.3668], ["O", 0.0364, 0.6177, 0.6988], ["O", 0.8891, 0.6506, 0.5806], ["Mg", 0.9661, 0.9446, 0.7384], ["O", 0.5626, 0.1485, 0.5275], ["Zr", 0.8793, 0.2023, 0.4082], ["Zr", 0.6374, 0.0077, 0.5311], ["O", 0.8725, 0.4068, 0.7476], ["O", 0.6749, 0.4936, 0.3361], ["O", 0.4019, 0.2882, 0.7784], ["O", 0.6079, 0.1761, 0.7561], ["O", 0.5994, 0.3852, 0.4742], ["O", 0.717, 0.3703, 0.8351], ["O", 0.8451, 0.3567, 0.5202], ["Zr", 0.1935, 0.9434, 0.5128], ["Zr", 0.3174, 0.4141, 0.6309], ["O", 0.1619, 0.0797, 0.7554], ["Zr", 0.8894, 0.5974, 0.7599], ["O", 0.2929, 0.4031, 0.4616], ["O", 0.7902, 0.6599, 0.824], ["O", 0.4743, 0.8662, 0.572], ["O", 0.3965, 0.5846, 0.5739], ["O", 0.715, 0.879, 0.5019], ["O", 0.2025, 0.7318, 0.6082], ["O", 0.0111, 0.9482, 0.4892], ["O", 0.4812, 0.5658, 0.6777], ["Mg", 0.1145, 0.0969, 0.6215], ["O", 0.5899, 0.9883, 0.6773], ["H", 0.7302, 0.4819, 0.3078], ["H", 0.0656, 0.7923, 0.3515], ["H", 0.3951, 0.913, 0.313], ["H", 0.5171, 0.2509, 0.2151], ["H", 0.8747, 0.3927, 0.8961], ["H", 0.8511, 0.6813, 0.856], ["H", 0.1155, 0.2002, 0.9021], ["H", 0.9917, 0.0169, 0.843]]}, "definitions": "The barrier for holes is the channel's valence edge less the insulator's, and that for electrons is the insulator's conduction edge less the channel's. By our own rule, the glass's valence edge passes over one filled level for every 20 anions, which in oxides usually puts it 0.2 to 0.7 eV under the highest, and with nitrogen can put it further. Its conduction edge passes over up to as many empty levels that are spread over fewer than ten atoms.", "run_times": ["r²SCAN and HSE06 on the channel in our DFT code, 2 runs (3 to 12 atoms): 8 to 30 s each on 16 vCPUs (AMD EPYC, Intel Xeon).", "melt, quench and vibrations of the glass with PET-MAD, 6 runs (98 atoms): 1,348 to 2,539 s each on 4 vCPUs (AMD EPYC).", "r²SCAN relaxation of the glass in our DFT code, 6 runs (98 atoms): 128 to 372 s each on 16 vCPUs (AMD EPYC, Intel Xeon).", "levels of the glass in our DFT code, once with HSE06 and twice with dielectric-dependent PBE0, 6 runs (98 atoms): 221 to 658 s each on 16 vCPUs (AMD EPYC, Intel Xeon).", "melt and quench of the film with PET-MAD, 16 runs (124 atoms): 1,217 to 3,455 s each on 4 vCPUs (AMD EPYC, Intel Xeon).", "relaxation of the sheet on the film with PET-MAD and D3, 16 runs (160 atoms): 345 to 771 s each on 4 vCPUs (AMD EPYC, Intel Xeon).", "r²SCAN+rVV10 relaxation of the stack in our DFT code, 16 runs (160 atoms): 58 to 186 s each on 16 vCPUs (AMD EPYC, Intel Xeon)."]}